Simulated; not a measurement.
{"formula": "La2YSb3", "space_group": "C2/m", "property": "relaxed structure and formation energy", "method": {"name": "r²SCAN+rVV10", "program": "dft"}, "notes": ["A learned potential took the relaxation's first steps, and DFT finished it. No distortion of lower symmetry was looked for, except any that an order of spins or orbitals brings, so the crystal may be unstable against one.", "The values with spin–orbit coupling rest on a further run, with no atom moved. All the others leave it out.", "The hull is built from a list of measured and predicted phases of these elements, in the same method. Most of those were relaxed by a learned potential and then loosely by DFT, which in a few left the potential's cell as it was.", "In our tests the cohesive energies of 22 transition metals missed by 0.4 eV per atom on average, and a compound carries its elements' errors in proportion.", "The states at the Fermi level are averaged over about 0.1 eV.", "A label such as La1 counts that element's sites, in the structure's order.", "The formation energy is relative to double hcp La, hcp Y (ferromagnetic in r²SCAN+rVV10, unlike the real metal; the moments lower that metal by about 40 meV per Y atom) and rhombohedral Sb."], "caution": "Some of these results are doubtful; see the notes after them.", "values": {"formation_energy_eV_per_atom": -1.47, "energy_above_hull_meV_per_atom": 11, "cohesive_energy_eV_per_atom": 5.0, "band_gap_eV": 0.0, "states_at_fermi_level_per_eV_per_atom": 0.09, "unenhanced_sommerfeld_coefficient_mJ_per_K2_per_mol_of_atoms": 0.21, "density_g_per_cm3": 6.13, "volume_Å3_per_atom": 33.04, "magnetic_order": "none", "formation_energy_with_spin_orbit_eV_per_atom": -1.475, "band_gap_with_spin_orbit_eV": 0.0, "states_at_fermi_level_with_spin_orbit_per_eV_per_atom": 0.11, "dimensions_of_bonding": 3, "is_polar": false, "nearest_neighbours_Å": {"Y–Sb": 3.14, "La–Sb": 3.21}, "neighbours": {"La1": "6 Sb (2 at 3.21 and 4 at 3.27 Å) [octahedron]", "La2": "6 Sb (2 at 3.21 and 4 at 3.22 Å) [octahedron]", "La3": "6 Sb (2 at 3.22, 2 at 3.26 and 2 at 3.27 Å) [octahedron]", "Y": "6 Sb (2 at 3.14 and 4 at 3.15 Å) [octahedron]", "Sb1": "2 Y at 3.15 Å and 4 La (2 at 3.21 and 2 at 3.26 Å)", "Sb2": "2 Y at 3.14 and 3.15 Å and 4 La (2 at 3.22 and 2 at 3.27 Å)"}, "lowest_mixture_of_other_formulas": [{"formula": "LaSb", "space_group": "Fm-3m", "share_of_atoms": 0.667, "formation_energy_eV_per_atom": -1.52, "structure_is_from": "the Materials Project"}, {"formula": "YSb", "space_group": "Fm-3m", "share_of_atoms": 0.333, "formation_energy_eV_per_atom": -1.405, "structure_is_from": "the Materials Project"}], "energy_above_that_mixture_meV_per_atom": 11}, "structure": {"cell": {"a": 7.862, "b": 13.616, "c": 7.857, "beta": 109.5}, "sites": [["La", "2a", 0, 0, 0], ["La", "2d", 0, 0.5, 0.5], ["La", "4g", 0, 0.3354, 0], ["Y", "4h", 0, 0.1675, 0.5], ["Sb", "4i", 0.239, 0, 0.7396], ["Sb", "8j", 0.2489, 0.1702, 0.2581]], "relaxed_in": "r²SCAN+rVV10", "before_relaxation": {"source": "a calculated one from the Alexandria database", "space_group": "C2/m", "cell": {"a": 7.883, "b": 13.654, "c": 7.873, "beta": 109.52}, "sites": [["La", "2a", 0, 0, 0], ["La", "2d", 0, 0.5, 0.5], ["La", "4g", 0, 0.3355, 0], ["Y", "4h", 0, 0.1675, 0.5], ["Sb", "4i", 0.2394, 0, 0.7397], ["Sb", "8j", 0.249, 0.1701, 0.2575]]}}, "notes_on_the_results": {"notes": ["Another structure of this formula, one from OQMD in space group P-3m1, lies 4 meV per atom below the crystal, which counts as a tie, and has nearly the same volume.", "No lower state came from starting with parallel spins.", "It has no gap, as the valence and conduction bands overlap, by at least 0.40 eV.", "With spin–orbit coupling it has no gap, as the valence and conduction bands overlap by at least 0.58 eV. Without it there is none, as they overlap by at least 0.40 eV. The two overlaps come from different k-points, so a change in them needn't all be the coupling's."], "on_the_method": {"known_error": "On compounds with a large volume per atom in our tests, it missed measured formation enthalpies by 0.06 eV per atom and volumes by 1.7% on average. Its competing phases and elements may have used any of our builds. Put on one zero, their energies agreed within 0.13 meV per atom in nine of ten, but about one magnetic run in fifty ended in another state."}}, "run_times": {"relaxation_and_ground_state": ["The learned potential PET-MAD, first guess at the structure, which DFT may not use (12 atoms): 15 s on 4 vCPUs (Intel Xeon).", "r²SCAN+rVV10 single point (12 atoms, 3×3×3 k-mesh, spin-polarised): 14 s on 4 vCPUs (AMD EPYC).", "r²SCAN+rVV10 single point, 4 runs (12 atoms): from 7 s (100 k-points, light settings) to 31 s (294 k-points) on 16 vCPUs (Intel Xeon), summing to 62 s.", "r²SCAN+rVV10 relaxation (12 atoms, 96 k-points, 4 steps): 17 s on 16 vCPUs (Intel Xeon).", "r²SCAN+rVV10 single point with band energies, 2 runs (12 atoms, 5×5×5 k-mesh): 15 s (bands at 21 k-points) and 20 s (bands at 189 k-points) on 16 vCPUs (Intel Xeon).", "r²SCAN+rVV10 single point with density of states (12 atoms, 60 k-points, 480-point k-mesh for the density of states): 21 s on 16 vCPUs (Intel Xeon).", "r²SCAN+rVV10+SOC single point with density of states (12 atoms, 60 k-points, 480-point k-mesh for the density of states): 88 s on 16 vCPUs (Intel Xeon).", "r²SCAN+rVV10+SOC single point with band energies (12 atoms, 60 k-points, bands at 11 k-points): 45 s on 16 vCPUs (Intel Xeon).", "Together these used 73 vCPU-minutes."]}}